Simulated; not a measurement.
{"subject": "A step of wet etching: the Si–N bond of SiH(OH)₂–NHSiH₃, attacked in water by H₂PO₄⁻, with 3 further water molecules", "context": "The cluster is a free molecule that stands for one site of silicon nitride, with no lattice to hold it. The etchant is met in hot phosphoric acid. Clusters and etchants are crossed systematically, so this needn't be a workable etch, and one step's rate isn't a film's etch rate.", "cluster_smiles": "O[SiH:1](O)[NH:2][SiH3]", "etchant_smiles": "[O-:3]P(O)(O)=O", "numbered_atoms": "1 is the centre, 2 leaves it, and 3 or an atom like it attacks. Protons on N, O, S and halogens are free to move, so the names are of the starting forms.", "total_charge": -1, "method": {"search": "A learned potential (OrbMol-v2), with a correction for the solvent that we fitted to DFT, searched at random for the complexes, intermediates and saddles, with protons passing directly or by way of the other molecules. It kept only paths on which the named etchant breaks the named bond, though a water may bind the centre too, and which leave the cluster's other bonds whole. So an attack by another of the molecules, on another bond or on a capping group may be faster. Most of that search ran on a quicker network that we taught to copy the potential, which then refined the lowest. All structures are closed shells, so no path by way of radicals, or of the solid's own electrons and holes, was searched.", "structures_and_vibrations": "B3LYP-D4 in PySCF, in a C-PCM continuum of water with SMD's radii (but at least 2 Å for metals), then converged the lowest candidates, followed each saddle downhill to both its ends by relaxations in short steps, and gave the vibrations, by differences of its forces. Its basis is def2-SVP on H to F, and def2-TZVP on heavier atoms without the main groups' f functions, with diffuse functions on N, chalcogens and halogens. Every structure, vibration and energy here is from DFT or beyond. ", "energies": "Final energies are single points by PySCF, in the def2-TZVPD basis with density fitting, in SMD's continuum of water at 25 °C, with SMD18's radii for Br and I and at least 2 Å for each metal. Elements past Kr have def2's scalar-relativistic core potentials, and there is no other relativity, no spin–orbit coupling and no counterpoise correction. The second continuum is C-PCM, with 1.2 times the van der Waals radii (1.32 Å for H, and at least 2.4 Å for metals) and no surface tensions. The values in a vacuum are on the same structures. There most ions with two or more negative charges don't bind their last electrons, which only the basis holds in. CCSD(T) is a composite estimate of its basis limit in a vacuum, with ωB97M-V's solvation energy added: Hartree–Fock in quadruple zeta, MP2's correlation extrapolated from triple and quadruple zeta (both by PySCF), and Psi4's DLPNO-CCSD(T) less its local MP2 in triple zeta, with its normal cut-offs, but for a tight one on pairs and looser ones on triples. The bases are jun-cc-pV(n+d)Z for H, B to F and Al to Cl, cc-pwCVnZ for the d block, and aug-cc-pwCVnZ less its highest diffuse shell for the heavier p block, with core potentials from Cu on. The d block's outer cores and the heavier p block's d shells are correlated, and other cores are frozen. On 14 small reactions of ours, the local approximation was 0.014 eV (0.6% of their mean size) from canonical CCSD(T) on average, and at most 0.04 eV (3%), and bound every complex a little too weakly.", "charges_and_bond_orders": "Charges, Wiberg's bond orders (both in intrinsic atomic orbitals) and frontier levels are ωB97M-V's in SMD. Atoms are numbered by their lines in that point's own structure, and angles are in degrees.", "free_energies": "A free energy adds to each method's energy the zero-point and thermal terms of a rigid rotor and harmonic oscillator, with Grimme's free-rotor entropy for soft modes, at 1 mol/L. Each state is the lowest arrangement that was found for it, with no symmetry number or entropy of conformers, so values are for one bond. Changes of conformer and of hydrogen bonds, the moves of protons away from an intermediate's centre or within the reactants' and products' complexes, and a metal's uptake of water are all taken to be fast.", "barriers_and_rates": "The barrier is the largest rise in free energy along the path, from the separate reactants, their complex, or any intermediate that is reached before that rise's top. B3LYP-D4, with estimated thermal terms, judges which minima off the path are so reached. But where such a minimum seemed deep enough to raise the barrier, and its way in lay within about 30 kJ/mol of that top, ωB97M-V at 25 °C settles it for all methods. Every method's barrier is along the path that is lowest by ωB97M-V, which needn't be its own lowest. Rates are Eyring's, with no tunnelling or recrossing. The continuum is that of pure water at 25 °C at every temperature, which is a rough stand-in for a hot or concentrated bath, and its own entropy is counted in the energy. Bringing molecules together costs a gas's entropy here, so a barrier from the separate reactants probably grows too fast with temperature, by roughly 15 kJ/mol in 100 K, and these rates give no reliable activation energy."}, "known_errors": "These calculations missed their check against measurements, in every method. On 31 measured rates of molecules in water, ωB97M-V's barriers are 13 kJ/mol (17%) off on average, which is over a hundredfold in rate. It orders 49 of 53 clearly different pairs of molecules' rates rightly, but its differences are about as far off as the measured ones are large. Against 19 etch rates of Si, Ge and their compounds, each taken as one site's barrier, it's 27 kJ/mol (30%) off, and orders only 16 of 21 clear pairs rightly, so it doesn't predict selectivities. Its 22 activation energies are 30 kJ/mol (51%) too low on average. No molecule tested an oxidation, fluoride's attack on Si, or any bond of Si or Ge but Si–O, and nothing tested HfO₂, ZrO₂, a low-k film or any III–V compound but AlN. For Si–N bonds, ωB97M-V's barriers are 38 kJ/mol (40%) too low on average against six etch rates of silicon nitride, and they wrongly make it faster than silica in dilute HF. In our own tests, three new searches in place of the one, with an earlier and less thorough way of following them up, moved 102 barriers by 4 kJ/mol (6%) on average, 13 of them by over 10, and by at most 26. Converging and vibrating the structures again in a triple-zeta basis on every atom moved 21 smaller cases' barriers by 1.2 kJ/mol (1.4%) on average, and by at most 4. The forces leave out the grid's response. Adding it, on a finer grid, moved 34 structures' free energies by 0.3 kJ/mol on average (0.4% of a typical barrier), and by at most 3.", "separate_reactants": {"about": "The zero of every level is the cluster alone at 1 mol/L, and the etchant together with its waters at 1 mol/L, each in the continuum.", "cluster": {"centre": "Si2", "centre's_charge": 1.65, "centre's_neighbours": [{"atoms": "Si2–N4", "group": "NH(Si), which leaves", "length_ang": 1.708, "bond_order": 0.79, "charge": -1.21, "hydrogen_bonds_accepted": 0}, {"atoms": "Si2–O1", "group": "OH", "length_ang": 1.649, "bond_order": 0.76, "charge": -0.91, "hydrogen_bonds_accepted": 0, "angle_from_the_leaving_atom": 112}, {"atoms": "Si2–O3", "group": "OH", "length_ang": 1.65, "bond_order": 0.73, "charge": -0.92, "hydrogen_bonds_accepted": 0, "angle_from_the_leaving_atom": 103}, {"atoms": "Si2–H7", "group": "H", "length_ang": 1.475, "bond_order": 0.84, "charge": -0.22, "angle_from_the_leaving_atom": 116}], "highest_filled_eV": -9.888, "lowest_empty_eV": 0.871}, "etchant_with_its_waters": {"molecules": "H₂PO₄⁻ + 3 H₂O", "highest_filled_eV": -10.132}}, "mechanism": "associative: the centre takes a new group, and the bond breaks afterwards", "lowest_path_found": [{"point": "the reactants' complex", "molecules": "Si₂H₇NO₂ + H₂PO₄⁻ + 3 H₂O", "free_energy_at_25_C_kJ_per_mol": {"ωB97M-V": 3.2, "PBE0-D3(BJ)": -2.2, "r²SCAN-D4": -2.8, "LC-ωPBE-D3(BJ)": 1.2, "ωB97M-V in C-PCM": -1.0}, "energy_without_thermal_terms_by_ωB97M-V_kJ_per_mol": -55.7, "centre": "Si2", "centre's_charge": 1.62, "centre's_neighbours": [{"atoms": "Si2–N4", "group": "NH(Si), which leaves", "length_ang": 1.722, "bond_order": 0.75, "charge": -1.21, "hydrogen_bonds_accepted": 0}, {"atoms": "Si2–O1", "group": "OH", "length_ang": 1.643, "bond_order": 0.77, "charge": -0.95, "hydrogen_bonds_accepted": 0, "angle_from_the_leaving_atom": 108}, {"atoms": "Si2–O3", "group": "OH", "length_ang": 1.645, "bond_order": 0.78, "charge": -0.95, "hydrogen_bonds_accepted": 0, "angle_from_the_leaving_atom": 109}, {"atoms": "Si2–H15", "group": "H", "length_ang": 1.476, "bond_order": 0.85, "charge": -0.21, "angle_from_the_leaving_atom": 114}]}, {"point": "saddle 1", "what": "Between the two ends of its descents, Si2–O8 forms.", "unstable_mode_per_cm": "136i", "that_mode_mostly_changes": ["Si2–O8"], "free_energy_at_25_C_kJ_per_mol": {"ωB97M-V": 58.0, "PBE0-D3(BJ)": 55.8, "r²SCAN-D4": 53.5, "LC-ωPBE-D3(BJ)": 54.8, "ωB97M-V in C-PCM": 58.7}, "energy_without_thermal_terms_by_ωB97M-V_kJ_per_mol": -14.5, "centre": "Si2", "centre's_charge": 1.61, "centre's_neighbours": [{"atoms": "Si2–N4", "group": "NH₂(Si), which leaves", "length_ang": 1.843, "bond_order": 0.55, "charge": -0.97, "hydrogen_bonds_accepted": 0}, {"atoms": "Si2–O1", "group": "OH", "length_ang": 1.625, "bond_order": 0.83, "charge": -0.93, "hydrogen_bonds_accepted": 0, "angle_from_the_leaving_atom": 114}, {"atoms": "Si2–O3", "group": "OH", "length_ang": 1.646, "bond_order": 0.77, "charge": -0.9, "hydrogen_bonds_accepted": 0, "angle_from_the_leaving_atom": 114}, {"atoms": "Si2–O8", "group": "O(P)", "length_ang": 2.355, "bond_order": 0.18, "charge": -1.04, "hydrogen_bonds_accepted": 0, "angle_from_the_leaving_atom": 74}, {"atoms": "Si2–H15", "group": "H", "length_ang": 1.48, "bond_order": 0.84, "charge": -0.23, "angle_from_the_leaving_atom": 99}]}, {"point": "intermediate 1", "what": "an adduct", "molecules": "Si₂H₉PNO₆⁻ + 3 H₂O", "free_energy_at_25_C_kJ_per_mol": {"ωB97M-V": 4.1, "PBE0-D3(BJ)": 5.1, "r²SCAN-D4": -0.7, "LC-ωPBE-D3(BJ)": 3.7, "ωB97M-V in C-PCM": 2.6}, "energy_without_thermal_terms_by_ωB97M-V_kJ_per_mol": -70.4, "centre": "Si2", "centre's_charge": 1.6, "centre's_neighbours": [{"atoms": "Si2–N4", "group": "NH₂(Si), which leaves", "length_ang": 2.08, "bond_order": 0.35, "charge": -0.94, "hydrogen_bonds_accepted": 0}, {"atoms": "Si2–O1", "group": "OH", "length_ang": 1.66, "bond_order": 0.72, "charge": -0.93, "hydrogen_bonds_accepted": 0, "angle_from_the_leaving_atom": 85}, {"atoms": "Si2–O3", "group": "OH", "length_ang": 1.662, "bond_order": 0.74, "charge": -0.94, "hydrogen_bonds_accepted": 0, "angle_from_the_leaving_atom": 85}, {"atoms": "Si2–O8", "group": "O(P)", "length_ang": 1.779, "bond_order": 0.54, "charge": -0.99, "hydrogen_bonds_accepted": 1, "angle_from_the_leaving_atom": 177}, {"atoms": "Si2–H15", "group": "H", "length_ang": 1.476, "bond_order": 0.81, "charge": -0.25, "angle_from_the_leaving_atom": 85}]}, {"point": "held point 1", "what": "No lower saddle was found for this part, in which Si2–N4 breaks. In its place this is the structure relaxed with Si2–N4 held apart, from which DFT falls to the bonded side when it's let go.", "force_left_on_that_bond_eV_per_ang": 0.05, "free_energy_at_25_C_kJ_per_mol": {"ωB97M-V": -2.5, "PBE0-D3(BJ)": 0.0, "r²SCAN-D4": -6.0, "LC-ωPBE-D3(BJ)": -0.1, "ωB97M-V in C-PCM": -7.8}, "energy_without_thermal_terms_by_ωB97M-V_kJ_per_mol": -55.6, "note": "By ωB97M-V, with the thermal terms, it lies under a neighbouring minimum, and so is no barrier from that side.", "centre": "Si2", "centre's_charge": 1.67, "centre's_neighbours": [{"atoms": "Si2–N4", "group": "NH₂(Si), which leaves", "length_ang": 3.418, "bond_order": 0, "charge": -1.03, "hydrogen_bonds_accepted": 0}, {"atoms": "Si2–O1", "group": "OH", "length_ang": 1.631, "bond_order": 0.78, "charge": -0.93, "hydrogen_bonds_accepted": 0, "angle_from_the_leaving_atom": 80}, {"atoms": "Si2–O3", "group": "OH", "length_ang": 1.643, "bond_order": 0.76, "charge": -0.93, "hydrogen_bonds_accepted": 0, "angle_from_the_leaving_atom": 75}, {"atoms": "Si2–O8", "group": "O(P)", "length_ang": 1.67, "bond_order": 0.68, "charge": -0.99, "hydrogen_bonds_accepted": 1, "angle_from_the_leaving_atom": 171}, {"atoms": "Si2–H15", "group": "H", "length_ang": 1.463, "bond_order": 0.85, "charge": -0.21, "angle_from_the_leaving_atom": 63}]}, {"point": "the products' complex", "molecules": "SiH₄PO₆⁻ + SiH₅N + 3 H₂O", "free_energy_at_25_C_kJ_per_mol": {"ωB97M-V": -24.4, "PBE0-D3(BJ)": -30.6, "r²SCAN-D4": -34.0, "LC-ωPBE-D3(BJ)": -26.3, "ωB97M-V in C-PCM": -30.6}, "energy_without_thermal_terms_by_ωB97M-V_kJ_per_mol": -82.4, "centre": "Si2", "centre's_charge": 1.67, "centre's_neighbours": [{"atoms": "Si2–N4", "group": "NH₂(Si), which leaves", "length_ang": 3.666, "bond_order": 0, "charge": -1.0, "hydrogen_bonds_accepted": 1}, {"atoms": "Si2–O1", "group": "OH", "length_ang": 1.633, "bond_order": 0.77, "charge": -0.95, "hydrogen_bonds_accepted": 0}, {"atoms": "Si2–O3", "group": "OH", "length_ang": 1.627, "bond_order": 0.8, "charge": -0.94, "hydrogen_bonds_accepted": 0}, {"atoms": "Si2–O10", "group": "O(P)", "length_ang": 1.654, "bond_order": 0.68, "charge": -0.99, "hydrogen_bonds_accepted": 0}, {"atoms": "Si2–H15", "group": "H", "length_ang": 1.469, "bond_order": 0.85, "charge": -0.21}]}], "barrier": {"at_25_C_kJ_per_mol": {"ωB97M-V": 58.0, "PBE0-D3(BJ)": 58.0, "r²SCAN-D4": 56.4, "LC-ωPBE-D3(BJ)": 54.8, "ωB97M-V in C-PCM": 59.7}, "range_over_the_methods_kJ_per_mol": 4.9, "that_range_as_percent_of_ωB97M-V's_barrier": 8, "by_ωB97M-V_it_runs": "from the separate reactants to saddle 1", "its_parts_by_ωB97M-V_kJ_per_mol": {"energy_in_a_vacuum": -108.5, "the_continuum": 94.1, "zero_point_energy": 15.1, "thermal_enthalpy": -3.2, "minus_T_times_entropy": 60.6}, "the_same_rise_by_the_structures'_B3LYP-D4_kJ_per_mol": 60.8}, "rates": [{"celsius": 25, "barrier_by_ωB97M-V_kJ_per_mol": 58.0, "log10_of_the_rate_per_second_with_1_mol_per_L_of_etchant": {"ωB97M-V": 2.6, "PBE0-D3(BJ)": 2.6, "r²SCAN-D4": 2.9, "LC-ωPBE-D3(BJ)": 3.2, "ωB97M-V in C-PCM": 2.3}, "log10_of_the_dilute_rate_constant_from_the_separate_reactants_by_ωB97M-V_L_per_mol_s": 2.6}, {"celsius": 80, "barrier_by_ωB97M-V_kJ_per_mol": 69.5, "log10_of_the_rate_per_second_with_1_mol_per_L_of_etchant": {"ωB97M-V": 2.6, "PBE0-D3(BJ)": 2.9, "r²SCAN-D4": 3.2, "LC-ωPBE-D3(BJ)": 3.1, "ωB97M-V in C-PCM": 2.5}}, {"celsius": 160, "barrier_by_ωB97M-V_kJ_per_mol": 86.4, "log10_of_the_rate_per_second_with_1_mol_per_L_of_etchant": {"ωB97M-V": 2.5, "PBE0-D3(BJ)": 2.8, "r²SCAN-D4": 3.1, "LC-ωPBE-D3(BJ)": 2.9, "ωB97M-V in C-PCM": 2.5}}], "another_path": {"mechanism": "associative: the centre takes a new group, and the bond breaks afterwards", "points": ["the reactants' complex", {"point": "saddle 2", "what": "Between the two ends of its descents, Si2–O8 forms.", "unstable_mode_per_cm": "106i", "that_mode_mostly_changes": ["Si2–O8"], "free_energy_at_25_C_kJ_per_mol": {"ωB97M-V": 63.7, "PBE0-D3(BJ)": 60.8, "r²SCAN-D4": 57.1, "LC-ωPBE-D3(BJ)": 61.1, "ωB97M-V in C-PCM": 64.9}, "energy_without_thermal_terms_by_ωB97M-V_kJ_per_mol": -3.2, "centre": "Si2", "centre's_charge": 1.57, "centre's_neighbours": [{"atoms": "Si2–N4", "group": "NH₂(Si), which leaves", "length_ang": 1.902, "bond_order": 0.49, "charge": -0.95, "hydrogen_bonds_accepted": 0}, {"atoms": "Si2–O1", "group": "O", "length_ang": 1.597, "bond_order": 0.91, "charge": -1.03, "hydrogen_bonds_accepted": 3, "angle_from_the_leaving_atom": 100}, {"atoms": "Si2–O3", "group": "OH", "length_ang": 1.655, "bond_order": 0.74, "charge": -0.92, "hydrogen_bonds_accepted": 0, "angle_from_the_leaving_atom": 94}, {"atoms": "Si2–O8", "group": "O(P)", "length_ang": 2.394, "bond_order": 0.19, "charge": -1.07, "hydrogen_bonds_accepted": 0, "angle_from_the_leaving_atom": 171}, {"atoms": "Si2–H15", "group": "H", "length_ang": 1.469, "bond_order": 0.83, "charge": -0.21, "angle_from_the_leaving_atom": 98}]}, {"point": "intermediate 2", "what": "an adduct", "molecules": "Si₂H₉PNO₆⁻ + 3 H₂O", "free_energy_at_25_C_kJ_per_mol": {"ωB97M-V": 43.3, "PBE0-D3(BJ)": 38.2, "r²SCAN-D4": 32.0, "LC-ωPBE-D3(BJ)": 38.5, "ωB97M-V in C-PCM": 41.1}, "energy_without_thermal_terms_by_ωB97M-V_kJ_per_mol": -18.0, "centre": "Si2", "centre's_charge": 1.58, "centre's_neighbours": [{"atoms": "Si2–N4", "group": "NH₂(Si), which leaves", "length_ang": 2.169, "bond_order": 0.3, "charge": -0.95, "hydrogen_bonds_accepted": 0}, {"atoms": "Si2–O1", "group": "O", "length_ang": 1.609, "bond_order": 0.88, "charge": -1.02, "hydrogen_bonds_accepted": 3, "angle_from_the_leaving_atom": 90}, {"atoms": "Si2–O3", "group": "OH", "length_ang": 1.677, "bond_order": 0.69, "charge": -0.91, "hydrogen_bonds_accepted": 0, "angle_from_the_leaving_atom": 83}, {"atoms": "Si2–O8", "group": "O(P)", "length_ang": 1.812, "bond_order": 0.5, "charge": -0.99, "hydrogen_bonds_accepted": 0, "angle_from_the_leaving_atom": 170}, {"atoms": "Si2–H15", "group": "H", "length_ang": 1.475, "bond_order": 0.81, "charge": -0.24, "angle_from_the_leaving_atom": 83}]}, {"point": "saddle 3", "what": "Between the two ends of its descents, H25 moves from O10 to O1.", "unstable_mode_per_cm": "243i", "that_mode_mostly_changes": ["O1–H25", "O10–H25"], "free_energy_at_25_C_kJ_per_mol": {"ωB97M-V": 38.2, "PBE0-D3(BJ)": 33.4, "r²SCAN-D4": 28.1, "LC-ωPBE-D3(BJ)": 32.4, "ωB97M-V in C-PCM": 34.9}, "energy_without_thermal_terms_by_ωB97M-V_kJ_per_mol": -24.3, "note": "By ωB97M-V, with the thermal terms, it lies under a neighbouring minimum, and so is no barrier from that side.", "centre": "Si2", "centre's_charge": 1.57, "centre's_neighbours": [{"atoms": "Si2–N4", "group": "NH₂(Si), which leaves", "length_ang": 2.049, "bond_order": 0.38, "charge": -0.95, "hydrogen_bonds_accepted": 0}, {"atoms": "Si2–O1", "group": "O", "length_ang": 1.632, "bond_order": 0.81, "charge": -1.01, "hydrogen_bonds_accepted": 3, "angle_from_the_leaving_atom": 91}, {"atoms": "Si2–O3", "group": "OH", "length_ang": 1.673, "bond_order": 0.71, "charge": -0.92, "hydrogen_bonds_accepted": 0, "angle_from_the_leaving_atom": 86}, {"atoms": "Si2–O8", "group": "O(P)", "length_ang": 1.852, "bond_order": 0.47, "charge": -1.0, "hydrogen_bonds_accepted": 0, "angle_from_the_leaving_atom": 174}, {"atoms": "Si2–H15", "group": "H", "length_ang": 1.478, "bond_order": 0.81, "charge": -0.25, "angle_from_the_leaving_atom": 86}], "other_changing_bonds": [{"atoms": "O1–H25", "length_ang": 1.365, "bond_order": 0.29}, {"atoms": "O10–H25", "length_ang": 1.102, "bond_order": 0.54}]}, "intermediate 1", "held point 1", "the products' complex"], "barrier_at_25_C_kJ_per_mol": {"ωB97M-V": 63.7, "PBE0-D3(BJ)": 63.1, "r²SCAN-D4": 60.0, "LC-ωPBE-D3(BJ)": 61.1, "ωB97M-V in C-PCM": 65.8}}, "net_reaction": {"about": "That bond's reaction with the neutral reagent, between separate molecules in the continuum with no explicit water, each at 1 mol/L but for water, which is pure. Against eight measured equilibria, ωB97M-V's net reactions are 28 kJ/mol (109%) too favourable for the four in which HF replaces a borate's OH, and 6 (47%) off on average for the rest.", "smiles": "O=P(O)(O)O + O[SiH](O)N[SiH3] >> N[SiH3] + O=P(O)(O)O[SiH](O)O", "free_energy_at_25_C_kJ_per_mol": {"ωB97M-V": -30.3, "PBE0-D3(BJ)": -27.8, "r²SCAN-D4": -31.1, "LC-ωPBE-D3(BJ)": -28.3, "CCSD(T)": -30.7, "ωB97M-V in C-PCM": -35.9}, "energy_without_thermal_terms_by_ωB97M-V_kJ_per_mol": -35.1}, "other_saddles_or_held_points": {"about": "These are the structures' own B3LYP-D4 energies, with no thermal terms, above the reactants' complex. None is on the paths above.", "list": [{"between": ["intermediate 1", "an adduct"], "is_a_saddle": true, "energy_kJ_per_mol": 46.7, "changing_bonds_ang": ["O–H 1.22", "O–H 1.21"]}, {"between": ["the reactants' complex", "an adduct"], "is_a_saddle": true, "energy_kJ_per_mol": 50.0, "changing_bonds_ang": ["Si–O 2.42"]}]}, "starts_in_the_search": 9546, "series": ["Si(OH)₂R–NHSiH₃, in which what changes is the group R on the centre", "SiH(OH)₂–NHSiH₃ with each etchant"], "structures_ang": {"the separate cluster": ["O 0.982 -0.563 -2.240", "Si -0.048 -0.750 -0.965", "O -1.412 0.172 -1.075", "N 0.648 -0.229 0.505", "Si -0.038 0.747 1.766", "H 1.426 0.293 -2.352", "H -0.391 -2.183 -1.034", "H -2.083 -0.057 -1.736", "H 1.610 -0.528 0.670", "H -1.376 0.244 2.165", "H -0.198 2.170 1.367", "H 0.881 0.684 2.928"], "the reactants' complex": ["O 2.267 -1.274 0.995", "Si 1.638 -2.759 0.677", "O 0.539 -3.246 1.800", "N 0.891 -2.708 -0.874", "Si 1.071 -1.616 -2.204", "O 0.227 0.438 1.155", "P -1.190 -0.090 1.271", "O -1.818 -0.261 -0.186", "O -2.096 0.995 2.013", "O -1.382 -1.393 1.990", "O -1.280 1.665 -1.936", "O 0.508 2.722 -0.179", "O -1.706 3.504 1.217", "H 1.574 -0.559 1.053", "H 2.754 -3.721 0.773", "H -0.231 -2.619 1.908", "H 0.276 -3.502 -1.068", "H 2.099 -2.060 -3.188", "H 1.473 -0.280 -1.711", "H -0.218 -1.514 -2.933", "H 0.544 1.868 0.333", "H -1.952 1.946 1.723", "H -0.889 1.307 -2.747", "H -1.514 4.091 1.965", "H 1.416 3.051 -0.255", "H -0.544 2.133 -1.474", "H -0.852 3.416 0.729", "H -1.604 0.463 -0.849"], "saddle 1": ["O 1.292 -2.012 0.228", "Si 0.748 -1.788 -1.287", "O -0.486 -2.674 -1.921", "N 0.758 -0.028 -1.832", "Si -0.814 0.766 -2.330", "O -1.901 0.874 1.521", "P -1.449 -0.531 1.198", "O -1.125 -0.774 -0.281", "O -0.302 -1.055 2.070", "O -2.764 -1.439 1.544", "O 1.880 0.400 2.645", "O 1.707 1.619 0.168", "O -0.482 3.065 1.002", "H -1.022 2.252 1.217", "H 1.876 -2.291 -2.101", "H -1.346 -2.436 -1.535", "H 1.454 0.081 -2.582", "H -0.378 1.562 -3.509", "H -1.289 1.705 -1.308", "H -1.795 -0.221 -2.802", "H 1.142 0.559 -1.026", "H 2.581 -0.254 2.782", "H 0.721 -1.697 0.992", "H 1.055 -0.135 2.491", "H -2.620 -2.384 1.373", "H 0.959 2.216 0.417", "H -0.295 3.478 1.858", "H 1.895 1.140 1.010"], "intermediate 1": ["O -0.139 -1.574 -0.340", "Si 1.024 -0.776 0.536", "O 2.586 -0.730 -0.031", "N 1.518 -2.668 1.245", "Si 0.134 -3.639 1.832", "O 2.504 1.591 -1.426", "P 1.044 1.837 -1.142", "O 0.569 0.864 0.020", "O 0.086 1.731 -2.306", "O 0.933 3.298 -0.495", "O -1.861 -0.012 -1.842", "O -1.605 4.015 -0.069", "O -2.135 1.407 0.580", "H -1.167 0.653 -2.118", "H 0.739 -0.458 1.949", "H 2.775 0.092 -0.548", "H 2.011 -3.157 0.489", "H -0.845 -2.723 2.451", "H -0.441 -4.367 0.685", "H 0.624 -4.600 2.849", "H -1.169 1.232 0.577", "H 2.223 -2.530 1.978", "H -0.760 -1.024 -0.873", "H -2.227 -0.381 -2.660", "H -2.054 4.256 -0.894", "H -0.010 3.611 -0.368", "H -2.417 0.943 -0.233", "H -1.939 3.108 0.152"], "held point 1": ["O -0.232 -1.391 -0.289", "Si 0.915 -0.448 0.387", "O 2.413 -0.680 -0.245", "N 1.870 -3.516 1.553", "Si 0.351 -4.161 2.043", "O 2.455 1.847 -1.392", "P 0.999 2.114 -1.145", "O 0.519 1.143 0.064", "O 0.038 1.932 -2.289", "O 0.847 3.562 -0.513", "O -1.852 0.108 -1.860", "O -1.690 4.273 -0.299", "O -2.358 1.705 0.407", "H -1.182 0.792 -2.142", "H 0.915 -0.624 1.839", "H 2.725 0.114 -0.742", "H 2.462 -4.053 0.920", "H -0.432 -3.083 2.694", "H -0.355 -4.654 0.835", "H 0.416 -5.298 3.010", "H -1.423 1.552 0.635", "H 2.444 -3.011 2.226", "H -0.861 -0.949 -0.919", "H -2.278 -0.214 -2.669", "H -2.065 4.517 -1.159", "H -0.108 3.881 -0.454", "H -2.461 1.161 -0.403", "H -2.069 3.381 -0.093"], "the products' complex": ["O 1.892 1.847 -1.003", "Si 0.372 1.961 -0.418", "O 0.377 1.893 1.207", "N 1.240 -0.515 2.142", "Si 2.834 -0.983 1.619", "O 0.244 -1.421 -2.106", "P -0.770 -0.821 -1.177", "O -0.837 -1.376 0.222", "O -2.189 -0.919 -1.892", "O -0.551 0.765 -1.092", "O -4.116 0.118 -0.401", "O -2.629 -0.210 1.858", "O 2.290 0.067 -2.953", "H 1.064 -0.559 3.148", "H -0.265 3.230 -0.796", "H 0.748 1.050 1.626", "H 0.475 -0.991 1.643", "H 2.838 -0.957 0.139", "H 3.816 -0.006 2.150", "H 3.248 -2.340 2.070", "H -2.983 -0.887 2.453", "H -2.944 -0.524 -1.356", "H -4.221 1.066 -0.576", "H 2.079 0.407 -3.836", "H -1.933 -0.672 1.318", "H -3.675 0.064 0.487", "H 1.523 -0.522 -2.707", "H 2.075 1.234 -1.769"], "saddle 2": ["O 0.118 -0.005 0.507", "Si 0.197 0.641 -0.950", "O 1.343 0.137 -2.033", "N -1.205 -0.322 -1.800", "Si -1.254 -2.108 -1.480", "O 3.340 3.091 1.700", "P 2.632 1.885 1.178", "O 2.080 1.935 -0.235", "O 3.650 0.643 1.304", "O 1.414 1.504 2.147", "O -2.211 0.020 1.800", "O 2.220 -1.618 0.928", "O -3.558 0.653 -0.490", "H -4.326 0.070 -0.591", "H -0.328 1.996 -1.167", "H 2.201 0.550 -1.840", "H -1.186 -0.138 -2.812", "H 0.125 -2.625 -1.524", "H -2.080 -2.708 -2.550", "H -1.880 -2.294 -0.160", "H -2.110 0.080 -1.459", "H -1.318 0.000 1.350", "H 3.204 -0.239 1.156", "H -2.154 0.744 2.442", "H 0.794 0.890 1.621", "H 1.365 -1.120 0.794", "H -3.184 0.439 0.402", "H 2.108 -2.101 1.761"], "intermediate 2": ["O -0.354 -0.321 0.725", "Si -0.217 0.489 -0.658", "O 0.767 -0.120 -1.872", "N -1.679 -0.828 -1.570", "Si -1.878 -0.658 -3.328", "O 3.151 3.052 0.077", "P 2.301 1.957 0.609", "O 0.970 1.760 -0.152", "O 3.119 0.599 0.559", "O 1.942 2.231 2.124", "O -2.178 -2.060 1.509", "O -0.171 0.993 2.940", "O 1.852 -1.476 1.486", "H 1.854 -1.504 2.454", "H -1.190 1.536 -1.024", "H 1.634 0.304 -1.937", "H -2.548 -0.648 -1.056", "H -1.680 0.764 -3.685", "H -3.245 -1.071 -3.729", "H -0.882 -1.522 -3.992", "H -1.402 -1.780 -1.310", "H -2.144 -2.801 0.887", "H 2.671 -0.217 0.967", "H -1.492 -1.411 1.169", "H 1.103 1.766 2.480", "H -0.928 1.592 3.027", "H 0.946 -1.104 1.227", "H -0.323 0.479 2.074"], "saddle 3": ["O 0.125 0.002 0.606", "Si 0.613 0.488 -0.874", "O -0.021 1.863 -1.587", "N -0.956 -0.508 -1.738", "Si -1.157 -2.186 -1.159", "O 3.409 2.866 1.382", "P 2.648 1.610 1.167", "O 2.096 1.420 -0.272", "O 3.619 0.373 1.466", "O 1.408 1.434 2.116", "O 1.993 -1.793 1.489", "O -3.450 0.896 -0.911", "O -2.314 0.460 1.529", "H -2.224 1.266 2.058", "H 1.490 -0.379 -1.688", "H 0.513 2.654 -1.423", "H -0.816 -0.476 -2.754", "H 0.181 -2.767 -0.926", "H -1.860 -2.970 -2.202", "H -1.961 -2.159 0.077", "H -1.826 0.028 -1.560", "H 1.208 -1.283 1.159", "H 3.131 -0.501 1.476", "H 2.165 -2.459 0.807", "H 0.723 0.776 1.557", "H -4.214 0.307 -0.998", "H -1.391 0.271 1.184", "H -3.132 0.767 0.019"]}, "run_times": ["search by a learned potential (OrbMol-v2) plus a model of solvation (28 atoms): 858 s on 32 vCPUs (AMD EPYC).", "convergence of saddles, with the descents to their ends, by B3LYP-D4 in C-PCM water, in PySCF, 6 runs (28 atoms): 450 to 1,046 s each on 16 vCPUs (AMD EPYC, Intel Xeon).", "relaxation of the lowest candidates by B3LYP-D4 in C-PCM water, in PySCF, 4 runs (28 atoms): 432 to 774 s each on 16 vCPUs (AMD EPYC, Intel Xeon).", "vibrations by B3LYP-D4 in C-PCM water, in PySCF, 8 runs (28 atoms): 513 to 866 s each on 32 vCPUs (AMD EPYC).", "def2-TZVPD single points in PySCF, in four functionals in SMD water, and in ωB97M-V also in C-PCM and a vacuum, 10 runs (28 atoms): 537 to 1,240 s each on 8 vCPUs (AMD EPYC, Intel Xeon).", "search by a learned potential (OrbMol-v2) plus a model of solvation, 3 runs (12 to 16 atoms): 86 to 438 s each on 16 vCPUs (AMD EPYC).", "relaxation of the lowest candidates by B3LYP-D4 in C-PCM water, in PySCF, 5 runs (7 to 16 atoms): 19 to 200 s each on 4 vCPUs (AMD EPYC).", "vibrations by B3LYP-D4 in C-PCM water, in PySCF, 3 runs (7 to 12 atoms): 32 to 187 s each on 4 vCPUs (AMD EPYC).", "vibrations by B3LYP-D4 in C-PCM water, in PySCF, 2 runs (13 to 16 atoms): 126 to 207 s each on 16 vCPUs (AMD EPYC).", "search by a learned potential (OrbMol-v2) plus a model of solvation, 2 runs (7 to 8 atoms): 22 to 161 s each on 4 vCPUs (AMD EPYC).", "def2-TZVPD single points in PySCF, in four functionals in SMD water, and in ωB97M-V also in C-PCM and a vacuum, 5 runs (7 to 16 atoms): 45 to 331 s each on 4 vCPUs (AMD EPYC, Intel Xeon)."]}